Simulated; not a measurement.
{"formula": "Fe3B7O13Cl", "space_group": "R3c", "property": "refractive index and optical absorption", "method": {"name": "r²SCAN+U by independent particles, moved to HSE06's gap, without excitons, local fields, phonons or spin–orbit coupling", "program": "dft", "known_error": "We have no test on magnets, and in our tests on 54 other crystals with direct gaps over 1.2 eV, it missed the refractive index measured below the gap by 3% on average."}, "notes": ["In a magnet one shift for all transitions is crude, and those within an ion's own shell, which colour many such crystals, are missing.", "The onsets share the error of HSE06's gap. In our tests on 44 magnetic insulators of 3d metals, HSE06 missed the measured gap, mostly an edge of absorption, by 0.7 eV on average, and was usually too wide.", "The remaining notes are on the crystal's structure and ground state.", "In our tests on oxides, the gap in r²SCAN with a U missed measured ones by 0.5 eV on average, and was about as often too wide as too narrow.", "r²SCAN+U can choose the wrong magnetic order, or give one to a crystal that really has none."], "caution": "Some of these results are doubtful; see the notes after them.", "values": {"refractive_index_at_long_wavelengths": 1.74, "electronic_permittivity": 3.03, "refractive_index_at_589_nm": 1.76, "refractive_index_at_589_nm_by_polarisation": {"across c": 1.77, "along c": 1.74}, "birefringence_at_long_wavelengths": 0.022, "birefringence_at_589_nm": 0.023, "abbe_number": 58, "onset_of_direct_absorption_at_1_per_μm_eV": 4.22, "onset_above_band_gap_eV": 0.09, "onset_of_direct_absorption_at_10_per_μm_eV": 6.33, "direct_absorption_at_589_nm_per_μm": 0, "efficiency_of_an_ideal_solar_cell_0.5_μm_thick_by_direct_absorption_percent": 0.0}, "measured": ["Measured: refractive index 1.755 (congolite, at 589 nm, in the basal plane).", "Measured: refractive index 1.731 (congolite, at 589 nm, along c)."], "structure": {"cell": {"a": 8.639, "c": 21.053}, "sites": [["Fe", "18b", 0.0381, 0.5184, 0], ["B", "6a", 0, 0, 0.1094], ["B", "18b", 0.0051, 0.501, 0.2558], ["B", "18b", 0.0997, 0.2023, 0.4773], ["O", "6a", 0, 0, 0.493], ["O", "18b", 0.0009, 0.1591, 0.612], ["O", "18b", 0.0231, 0.2246, 0.9185], ["O", "18b", 0.0303, 0.4443, 0.6943], ["O", "18b", 0.0752, 0.3786, 0.1354], ["Cl", "6a", 0, 0, 0.2738]], "relaxed_in": "r²SCAN+U (U = 2.5 eV on Fe)", "starting_structure": "a measured one from the Crystallography Open Database"}, "ground_state": {"method": "r²SCAN+U", "program": "dft", "energy_above_hull_meV_per_atom": 0, "magnetic_order": "antiferromagnetic"}, "notes_on_the_results": {"notes": ["Every transition is moved up by 0.70 eV, which makes the least direct gap 4.14 eV, as in HSE06. That is also its band gap, to within 0.02 eV.", "The transition across r²SCAN+U's least direct gap, at Γ, is forbidden or nearly so: its Kane energy 2|p|²/m is under 0.01 eV. No transition at that point up to 3.0 eV higher has a mean Kane energy of 1 eV.", "Some polarisation reaches 1 per μm at 4.19 eV, but from 4.64 to 5.23 eV none does, and only at 5.27 eV do they all. By axis, it is first reached at 4.19 eV across c and 5.27 eV along c. In between, the strongest absorption falls back to 0.00 per μm, at 4.78 eV.", "Up to 11 eV, the mean ε₂, smoothed by 0.1 eV, has a peak of 2.9 at 10.7 eV.", "A weaker band lies below the main absorption, and the onset at 1 per μm may be either's."]}, "run_times": {"this_property": ["HSE06 single point with band energies (48 atoms, 16 k-points, bands at 2 k-points, spin-polarised): 2.7 min on 16 vCPUs (AMD EPYC).", "r²SCAN+U single point with independent-particle optics (48 atoms, 108 k-points, 297 bands, k·p interpolation between the k-points, spin-polarised): 2.6 min on 16 vCPUs (AMD EPYC).", "r²SCAN+U single point with independent-particle optics (48 atoms, 108 k-points, 1 k-point for the optics, 97 empty bands, spin-polarised): 3.1 min on 16 vCPUs (AMD EPYC).", "Together these used 2.2 vCPU-hours."]}}